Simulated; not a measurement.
{"formula": "Ta3Si", "space_group": "P4_2/n", "property": "Bader charges", "method": {"name": "r²SCAN, with Bader's analysis of the density", "program": "our DFT code", "known_error": "In our tests on over 100 crystals, our DFT code's and VASP's mean charges of an element differed by 0.01 e in the median, and by about 0.3 e at most, in perchlorates, where our DFT code's match a calculation with all the electrons."}, "notes": ["Sites are numbered by element in the order of the structure's list, and are given only where an element's atoms differ by 0.05 e or more.", "A Bader charge is not an oxidation state: in a salt it's usually smaller, and in an alloy it also counts how the atoms share the space.", "Our own script averages the atoms' charges, and gives any maximum of the density on a bond between two like atoms of a non-metal or metalloid to those atoms.", "Electrons between the atoms, as in an electride, count as an atom's unless the density has a maximum there.", "The values leave out spin–orbit coupling."], "caution": "The crystal's structure or ground state is in some doubt; see the notes after the results.", "values": {"mean_charges_e": {"Ta": 0.53, "Si": -1.58}, "charges_of_unlike_sites_e": {"Ta1": 0.44, "Ta2": 0.65, "Ta3": 0.49}, "mean_basin_volumes_Å3": {"Ta": 16.5, "Si": 17.6}}, "structure": {"origin_choice": 2, "cell": {"a": 10.168, "c": 5.194}, "sites": [["Ta", "8g", 0.0364, 0.563, 0.2357], ["Ta", "8g", 0.104, 0.2312, 0.0244], ["Ta", "8g", 0.1496, 0.6641, 0.7188], ["Si", "8g", 0.045, 0.2194, 0.5309]], "relaxed_in": "r²SCAN", "starting_structure": "a calculated one from the Materials Project"}, "ground_state": {"method": "r²SCAN", "program": "our DFT code", "energy_above_hull_meV_per_atom": 0, "magnetic_order": "none"}, "notes_on_the_results": {"notes": ["The remaining notes are on the crystal's structure and ground state.", "Learned potentials relaxed some other structures of this formula and put them higher, and DFT didn't calculate them, so one may still be lower."]}, "run_times": {"this_property": ["Our DFT code, r²SCAN single point with Bader charges (32 atoms, 160 k-points): 41 s on 16 vCPUs (AMD EPYC)."]}}